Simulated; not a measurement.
{"series": "Gases through monolayer 1H-WSe₂ with one Se vacancy in the upper face", "what_changes": "the gas", "about": "These values are gathered from the members' own records, and the series may have further members that aren't given here. A pair of members is compared in the methods that have both. The methods disagree on it if two put it in opposite orders, each by more than any stated margin, and it's otherwise too close to tell if one is within that margin. Signs are counted likewise. A percentage is null where the mean size is within the margin. Agreement between methods doesn't show that they're right.", "quantities": [{"quantity": "the highest saddle on the lowest way through that was found, over the free gas and the empty sheet (negative where it's no barrier to a molecule that comes from the gas), in eV", "methods_and_checks": ["Plane-wave PAW DFT in VASP 6.6.1, on a neutral, free-standing sheet. r²SCAN+rVV10 (in TaS₂ and NbS₂, rev-vdW-DF2) relaxed the minima and paths, which the learned potential PET-MAD-S 1.6 proposed, and the other functionals are single points at its structures. Energies are static, with no zero-point terms. This kind missed four of its five marks against measurements, in r²SCAN+rVV10, one of them only for want of two rates. The barriers out of bilayer silica's cage for Ar, Kr and Xe are 1% under, 11% over and 22% over those that we infer from release temperatures on Ru (Zhong et al., Adv. Funct. Mater. 29, 1806583), so their rise from Ar to Xe is 57% too steep. Ten wells on graphene are 19% deeper in all than values scaled from graphite's, and neon's twice as deep. Three wells' heights are within 4%. Of twelve measured limits on rates through perfect sheets, ten are met, and for two we have no rate. We found no measured barrier for a known vacancy, boundary or hole, so those are unchecked. The search can miss a lower path or minimum. Eight random cases were searched again, harder and from another seed: seven gave the same within 2 meV, and one a top 16% higher. In cells 1.8 times as large, three cases on graphene and h-BN had tops and wells within 7%. The other functionals are at the main one's lattice constant, so part of their spread is strain. In graphene and h-BN, RPBE gains about 0.8 eV for each Å by which the sheet's bonds lengthen in all, which can be most of a low barrier, and rev-vdW-DF2 a third of that. On the chalcogenides that turns the relaxations' noise into up to 0.01 eV, or all of helium's well. "], "members": [{"member": "H₂", "note": "There is no barrier to give, as the learned potential found no way on which the gas came through whole and left the sheet's atoms in their places. DFT didn't test that. The search met a minimum in which the gas has broken, 0.55 eV under the free gas in r²SCAN+rVV10, which includes any change in the sheet's own form. The barrier to that wasn't calculated."}, {"member": "He", "r²SCAN+rVV10": 5.1, "HSE06+D3(BJ)": 5.13, "rev-vdW-DF2": 4.96, "RPBE+D3(0)": 5.17}, {"member": "Ne", "note": "In the well that counts as within the opening the gas lies outside the sheet, one of whose atoms is 1.7 Å from its place, so its energy includes that change.", "r²SCAN+rVV10": 6.96, "HSE06+D3(BJ)": 7.01, "rev-vdW-DF2": 6.93, "RPBE+D3(0)": 7.4}, {"member": "Ar", "note": "At the path's start one of the sheet's atoms has gone over to its other face, so the well there is of another form of the opening, and isn't given. The path's images include that atom's move, which the gas needn't cause. In the well that counts as within the opening the gas lies outside the sheet, one of whose atoms is 2.1 Å from its place, so its energy includes that change. The well within the opening lies at 2.57 eV from the free guest in r²SCAN+rVV10's final single points on the coarser mesh, but at 2.40 on the quicker settings, so either the softer datasets matter that much, or one of those runs is in another state.", "r²SCAN+rVV10": 8.95, "HSE06+D3(BJ)": 8.78, "rev-vdW-DF2": 8.66, "RPBE+D3(0)": 9.28}], "agreement": {"margin": 0.05, "all methods": {"on_each_member's_sign": {"agree": 3, "disagree": 0}, "on_each_pair's_order": {"agree": 3, "disagree": 0}}, "HSE06+D3(BJ) against r²SCAN+rVV10": {"on_each_member's_sign": {"agree": 3, "disagree": 0}, "on_each_pair's_order": {"agree": 3, "disagree": 0}, "mean_difference": -0.03, "mean_absolute_difference_as_percent_of_the_mean_size": 1.2, "mean_absolute_difference_in_changes_between_members_as_percent_of_their_mean_size": 5.7}, "rev-vdW-DF2 against r²SCAN+rVV10": {"on_each_member's_sign": {"agree": 3, "disagree": 0}, "on_each_pair's_order": {"agree": 3, "disagree": 0}, "mean_difference": -0.153, "mean_absolute_difference_as_percent_of_the_mean_size": 2.2, "mean_absolute_difference_in_changes_between_members_as_percent_of_their_mean_size": 6.8}, "RPBE+D3(0) against r²SCAN+rVV10": {"on_each_member's_sign": {"agree": 3, "disagree": 0}, "on_each_pair's_order": {"agree": 3, "disagree": 0}, "mean_difference": 0.28, "mean_absolute_difference_as_percent_of_the_mean_size": 4.0, "mean_absolute_difference_in_changes_between_members_as_percent_of_their_mean_size": 9.6}}}, {"quantity": "the lowest unbonded minimum that was found at the opening before any hump of the way through, from above, over the free gas and the empty sheet (negative where it binds), in eV", "methods_and_checks": ["Plane-wave PAW DFT in VASP 6.6.1, on a neutral, free-standing sheet. r²SCAN+rVV10 (in TaS₂ and NbS₂, rev-vdW-DF2) relaxed the minima and paths, which the learned potential PET-MAD-S 1.6 proposed, and the other functionals are single points at its structures. Energies are static, with no zero-point terms. This kind missed four of its five marks against measurements, in r²SCAN+rVV10, one of them only for want of two rates. The barriers out of bilayer silica's cage for Ar, Kr and Xe are 1% under, 11% over and 22% over those that we infer from release temperatures on Ru (Zhong et al., Adv. Funct. Mater. 29, 1806583), so their rise from Ar to Xe is 57% too steep. Ten wells on graphene are 19% deeper in all than values scaled from graphite's, and neon's twice as deep. Three wells' heights are within 4%. Of twelve measured limits on rates through perfect sheets, ten are met, and for two we have no rate. We found no measured barrier for a known vacancy, boundary or hole, so those are unchecked. The search can miss a lower path or minimum. Eight random cases were searched again, harder and from another seed: seven gave the same within 2 meV, and one a top 16% higher. In cells 1.8 times as large, three cases on graphene and h-BN had tops and wells within 7%. The other functionals are at the main one's lattice constant, so part of their spread is strain. In graphene and h-BN, RPBE gains about 0.8 eV for each Å by which the sheet's bonds lengthen in all, which can be most of a low barrier, and rev-vdW-DF2 a third of that. On the chalcogenides that turns the relaxations' noise into up to 0.01 eV, or all of helium's well. "], "members": [{"member": "H₂", "r²SCAN+rVV10": -0.076, "HSE06+D3(BJ)": -0.116, "rev-vdW-DF2": -0.087, "RPBE+D3(0)": -0.119}, {"member": "He", "r²SCAN+rVV10": -0.022, "HSE06+D3(BJ)": -0.029, "rev-vdW-DF2": -0.034, "RPBE+D3(0)": -0.044}, {"member": "Ne", "r²SCAN+rVV10": -0.089, "HSE06+D3(BJ)": -0.058, "rev-vdW-DF2": -0.061, "RPBE+D3(0)": -0.068}, {"member": "Ar", "note": "At the path's start one of the sheet's atoms has gone over to its other face, so the well there is of another form of the opening, and isn't given. The path's images include that atom's move, which the gas needn't cause."}], "agreement": {"margin": 0.02, "all methods": {"on_each_member's_sign": {"agree": 3, "disagree": 0}, "on_each_pair's_order": {"agree": 2, "disagree": 0, "too_close_to_tell": 1}}, "HSE06+D3(BJ) against r²SCAN+rVV10": {"on_each_member's_sign": {"agree": 3, "disagree": 0}, "on_each_pair's_order": {"agree": 2, "disagree": 0, "too_close_to_tell": 1}, "mean_difference": -0.00533, "mean_absolute_difference_as_percent_of_the_mean_size": 41.7, "mean_absolute_difference_in_changes_between_members_as_percent_of_their_mean_size": 106.0}, "rev-vdW-DF2 against r²SCAN+rVV10": {"on_each_member's_sign": {"agree": 3, "disagree": 0}, "on_each_pair's_order": {"agree": 2, "disagree": 0, "too_close_to_tell": 1}, "mean_difference": 0.00167, "mean_absolute_difference_as_percent_of_the_mean_size": 27.3, "mean_absolute_difference_in_changes_between_members_as_percent_of_their_mean_size": 59.7}, "RPBE+D3(0) against r²SCAN+rVV10": {"on_each_member's_sign": {"agree": 3, "disagree": 0}, "on_each_pair's_order": {"agree": 2, "disagree": 0, "too_close_to_tell": 1}, "mean_difference": -0.0147, "mean_absolute_difference_as_percent_of_the_mean_size": 46.0, "mean_absolute_difference_in_changes_between_members_as_percent_of_their_mean_size": 95.5}}}]}